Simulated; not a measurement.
{"formula": "Sr4MnFe3O12", "space_group": "Im-3m", "property": "plasma frequency and Fermi velocity", "method": {"name": "r²SCAN+U (U = 1.7 eV on Mn and 2.5 eV on Fe)", "program": "The DFT code and BoltzTraP2 26.3.1", "known_error": "In our tests on 28 metals, its plasma frequencies missed the measured ones by 13% in the median and were mostly too high, most of all in the magnets Fe and FeSn, at 1.7 and 2.6 times the measured."}, "notes": ["BoltzTraP2 interpolated the bands from 47 irreducible k-points. The sums over the Fermi surface are at 300 K, without spin–orbit coupling. The plasma frequency is Drude's, unscreened. All electrons are taken to have one mean free path λ, which isn't calculated. Correlations that make electrons heavier are left out.", "These figures depend on the U, and this method can leave a real Mott insulator metallic.", "These are the figures of the magnetic order that is given, and can change much with that order.", "The remaining notes are on the crystal's structure and ground state.", "r²SCAN+U can choose the wrong magnetic order, or give one to a crystal that really has none."], "caution": "The crystal's structure or ground state is in some doubt; see the notes after the results.", "structure": {"cell": {"a": 7.687}, "sites": [["Sr", "8c", 0.25, 0.25, 0.25], ["Mn", "2a", 0, 0, 0], ["Fe", "6b", 0, 0.5, 0.5], ["O", "12d", 0.25, 0, 0.5], ["O", "12e", 0.2494, 0, 0]], "relaxed_in": "r²SCAN+U (U = 1.7 eV on Mn and 2.5 eV on Fe)", "starting_structure": "a calculated one from the Alexandria database"}, "values": {"plasma_frequency_eV": 2.8, "rms_fermi_velocity_1e5_m_per_s": 4.73, "resistivity_times_mean_free_path_1e-16_ohm_m2": 34.5, "spin_polarisation_of_current_percent": 97}, "ground_state": {"method": "r²SCAN+U", "program": "dft", "energy_above_hull_meV_per_atom": 13, "magnetic_order": "ferromagnetic"}, "notes_on_the_results": {"notes": ["The mean plasma frequency is 2.78 eV for the majority spin and 0.31 eV for the minority spin, which add in squares. In these sums the two spins have 0.11 and 0.05 states per eV and atom, with root-mean-square velocities of 5.62 and 0.97 × 10⁵ m/s. With one relaxation time, the current's spin polarisation is 97%, in favour of the majority spin.", "The remaining notes are on the crystal's structure and ground state.", "The crystal comes out as a metal with its U, which suits insulators: a U favours moments, and an order of charges or orbitals that would open a gap can be missed."]}, "run_times": {"this_property": ["r²SCAN+U single point with band energies, 3 runs (20 atoms, 8×8×8 k-mesh, spin-polarised): from 17 s (bands at 20 k-points) to 76 s (bands at 320 k-points) on 16 vCPUs, summing to 1.8 min.", "BoltzTraP2, band interpolation and Boltzmann transport, 2 runs (20 atoms, 8 bands): 5 s (20 irreducible k-points) and 6 s (47 irreducible k-points) on 4 vCPUs (AMD EPYC).", "Together these used 30 vCPU-minutes."]}}